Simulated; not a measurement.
{"formula": "YScMg3", "space_group": "P-1", "property": "plasma frequency and Fermi velocity", "method": {"name": "r²SCAN", "program": "The DFT code and BoltzTraP2 26.3.1", "known_error": "In our tests on 28 metals, its plasma frequencies missed the measured ones by 13% in the median and were mostly too high, most of all in the magnets Fe and FeSn, at 1.7 and 2.6 times the measured."}, "notes": ["BoltzTraP2 interpolated the bands from 3170 irreducible k-points. The sums over the Fermi surface are at 300 K, without spin–orbit coupling. The plasma frequency is Drude's, unscreened. All electrons are taken to have one mean free path λ, which isn't calculated. Correlations that make electrons heavier are left out.", "These are the figures of the magnetic order that is given, and can change much with that order."], "caution": "The crystal's structure or ground state is in some doubt; see the notes after the results.", "values": {"plasma_frequency_eV": 2.87, "rms_fermi_velocity_1e5_m_per_s": 3.17, "resistivity_times_mean_free_path_1e-16_ohm_m2": 20.6, "lowest_plasma_frequency_eV": 2.55, "highest_plasma_frequency_eV": 3.13, "resistivity_times_mean_free_path_along_best_axis_1e-16_ohm_m2": 17.7, "resistivity_times_mean_free_path_along_worst_axis_1e-16_ohm_m2": 25.5, "spin_polarisation_of_current_percent": -6}, "structure": {"cell": {"a": 6.031, "b": 6.4, "c": 7.039, "alpha": 73.99, "beta": 73.63, "gamma": 89.64}, "sites": [["Y", "2i", 0.2221, 0.3979, 0.331], ["Sc", "2i", 0.3634, 0.8334, 0.93], ["Mg", "2i", 0.0244, 0.975, 0.255], ["Mg", "2i", 0.2215, 0.3726, 0.8539], ["Mg", "2i", 0.3662, 0.8142, 0.4719]], "relaxed_in": "r²SCAN", "starting_structure": "a calculated one from the Alexandria database"}, "ground_state": {"method": "r²SCAN", "program": "dft", "energy_above_hull_meV_per_atom": 80, "magnetic_order": "ferromagnetic", "kind_of_order_is_decided_in_this_method": false}, "notes_on_the_results": {"notes": ["The plasma frequency is 3.13 eV at 10° from [1−11], 2.92 at 16° from [110] and 2.55 at 10° from [10−1], with a root mean square of 2.87.", "The resistivity times λ is 17.7 × 10⁻¹⁶ Ω m² at 11° from [1−11], 20.1 at 19° from [110] and 25.5 at 11° from [10−1], with a harmonic mean of 20.6.", "The mean plasma frequency is 1.98 eV for the majority spin and 2.09 eV for the minority spin, which add in squares. In these sums the two spins have 0.41 and 0.37 states per eV and atom, with root-mean-square velocities of 3.00 and 3.35 × 10⁵ m/s. With one relaxation time, the current's spin polarisation is 6%, in favour of the minority spin.", "The remaining notes are on the crystal's structure and ground state.", "The magnetic order is undecided, since the lowest states are too close to rank with confidence. DFT often gives a metal weak moments that the real one lacks, so this one's may not be real."]}, "run_times": {"this_property": ["r²SCAN single point with band energies, 10 runs (10 atoms, 384 k-points, spin-polarised): from 41 s (bands at 320 k-points) to 93 s (bands at 1,056 k-points) on 16 vCPUs, summing to 10 min.", "BoltzTraP2, band interpolation and Boltzmann transport, 3 runs (10 atoms, 14 bands): from 4 s (148 irreducible k-points) to 9 s (1,156 irreducible k-points) on 4 vCPUs (AMD EPYC), summing to 17 s.", "BoltzTraP2, band interpolation and Boltzmann transport (10 atoms, 15 bands, 3,170 irreducible k-points): 23 s on 32 vCPUs (AMD EPYC).", "Together these used 3.0 vCPU-hours."]}}